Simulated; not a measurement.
{"formula": "ScVO4", "space_group": "I4_1/amd", "property": "a calculation that gave no result", "of": {"calculation": "a search for hops corrected by DFT", "settings": {"ion": "Sc", "by": "vacancy", "directions": 1}}, "method": {"name": "a search for hops corrected by DFT, for the crystal as relaxed in r²SCAN", "program": "UPET 0.3.1, and the DFT code"}, "notes": ["The remaining notes are on the crystal's structure and ground state.", "In our tests on thirteen oxides of pentavalent V, the gap in r²SCAN was from 13% narrower than the measured one to 30% wider, and more often wider."], "structure": {"origin_choice": 2, "cell": {"a": 6.78, "c": 6.118}, "sites": [["Sc", "4a", 0, 0.75, 0.125], ["V", "4b", 0, 0.25, 0.375], ["O", "16h", 0, 0.0571, 0.197]], "relaxed_in": "r²SCAN", "starting_structure": "a measured one from the Crystallography Open Database"}, "ground_state": {"method": "r²SCAN", "program": "dft", "energy_above_hull_meV_per_atom": 0, "magnetic_order": "none"}, "notes_on_the_results": {"notes": ["No barrier is given for Sc by vacancies, since DFT didn't settle the saddle in 10 steps from the learned potential's structure. The search ran in the learned potential PET-MAD, in a supercell of 48 atoms that repeats every 9.1 Å, with the crystal's lattice held. The vacancy is made by removing Sc³⁺, against a uniform background charge. A real vacancy may take a lower charge than that. Energies are counted from the vacancy's lowest form, and the potential's values, with the same correction for the cell's size, are in brackets. Those come from structures that the potential relaxed and DFT didn't. The hop calculated in r²SCAN is one of 3.72 Å along ⟨201⟩, with its saddle at 2.07 eV (1.70). DFT's steps broke off before they had settled the saddle at 2.07 eV, so that energy is only the last step's, and is no result. The potential's own energies, on structures that it relaxed and DFT didn't, give 1.70 eV. Taken as they stand, DFT's give a path in all three directions at 2.07 eV, which includes −0.05 eV for the cell's size, from structures that the potential relaxed and DFT didn't. That figure comes from a run that broke down, so it is no result. In the supercell the potential has 1.75 eV for the saddle that limits its own easiest path, and on the same structures, with no atom moved, a second potential, PET-OMat, has 1.81 eV."]}, "run_times": {"this_calculation": ["The learned potential PET-MAD, relaxations and nudged elastic bands for a vacancy's hops (47 atoms, at least 1 path, minima and saddles relaxed again with 287 atoms): 3.0 min on 16 vCPUs (AMD EPYC).", "The learned potential PET-MAD, finite-difference Hessian to precondition DFT's steps, 2 runs (47 atoms): 45 to 48 s each on 4 vCPUs (AMD EPYC).", "r²SCAN single point, 13 runs (47 atoms, 1 k-point, charged cell): 12 to 18 s each on 4 vCPUs (AMD EPYC), summing to 3.0 min.", "Together these used 66 vCPU-minutes."]}}